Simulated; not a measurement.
{"formula": "Ce7Ni3", "space_group": "P6_3mc", "property": "the elastic constants, and the bulk, shear and Young's moduli", "method": {"name": "small strains, starting from the crystal as relaxed in revPBE", "program": "our DFT code", "run_in": "revPBE", "as_run": ["Our DFT code strained the relaxed crystal, in revPBE."], "in_general": "The cell is strained slightly along each independent direction, its atoms are relaxed, and the elastic constants are read from the stresses, in the ground state's own method and magnetic order. The moduli are Hill's means for a dense polycrystal at 0 K. They say how a perfect crystal gives at first, and nothing of when it yields or breaks. Our DFT code, VASP or ABINIT gives the forces and stresses, and our own scripts fit the constants to them. Outside our DFT code they also relax the atoms, and they correct VASP's stress for its cutoff."}, "notes": ["Our DFT code strained the relaxed crystal, in revPBE."], "caution": "Some of these results are doubtful; see the notes after them.", "structure": {"cell": {"a": 9.657, "c": 6.046}, "sites": [["Ce", "2b", "1/3", "2/3", 0], ["Ce", "6c", 0.1294, 0.8706, 0.1747], ["Ce", "6c", 0.4591, 0.5409, 0.4619], ["Ni", "6c", 0.1869, 0.8131, 0.7272]], "relaxed_in": "revPBE", "starting_structure": "a measured one from the Crystallography Open Database"}, "values": {"bulk_modulus_in_GPa": 40, "shear_modulus_in_GPa": 17, "Young's_modulus_in_GPa": 46}, "notes_on_the_results": {"notes": ["Elastic constants in GPa (atoms relaxed under strains of about 2%, x along a and y in the plane of a and b): C₁₁ = 62.1, C₁₂ = 29.1, C₁₃ = 26.3, C₃₃ = 71.0, C₄₄ = 16.7.", "A polycrystal, by Hill's mean: bulk modulus 39.8 GPa, shear modulus 17.4 GPa, Young's modulus 45.7 GPa, Poisson's ratio 0.31.", "A strain moves atoms by up to 0.06 Å, so a constant may depend on the strain's size."]}, "run_times": {"this_calculation": ["Our DFT code, revPBE relaxation in a fixed cell for the elastic constants, 4 runs (20 atoms, 539 k-points, spin-polarised): from 20 min (4 steps) to 16 h (6 steps) on 16 vCPUs (Intel Xeon), summing to 17 h.", "Our DFT code, revPBE relaxation in a fixed cell for the elastic constants (20 atoms, 539 k-points, spin-polarised, 6 steps): 56 min on 32 vCPUs (AMD EPYC).", "Our DFT code, revPBE single point for the elastic constants (20 atoms, 539 k-points, spin-polarised): 9.3 min on 16 vCPUs (Intel Xeon).", "Together these used 312 vCPU-hours."]}}